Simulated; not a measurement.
{"formula": "ZnVO(SeO3)2", "space_group": "P2_1/c", "property": "band gap and magnetic moments under pressure", "method": {"name": "r²SCAN+U (U = 1 eV on V), from cells of slightly less and more volume with the shape and atoms relaxed, at 0 K", "program": "dft", "known_error": "In our tests of r²SCAN on nine mostly stiff crystals without moments, the gap's dE/d ln V was on average 1.0 eV from the measured one and its dE/dP 7 meV per GPa, though a soft crystal's error per GPa can be many times that, and those tests say nothing of a magnet's slopes."}, "notes": ["The remaining notes are on the crystal's structure and ground state.", "r²SCAN+U can choose the wrong magnetic order, or give one to a crystal that really has none.", "A U can give moments to a compound with one d electron that really has none, as it does the metal SrVO₃, and VO₂, whose ions really pair."], "caution": "The crystal's structure or ground state is in some doubt; see the notes after the results.", "structure": {"cell": {"a": 7.444, "b": 12.549, "c": 7.749, "beta": 120.95}, "sites": [["Zn", "4e", 0.2148, 0.008, 0.0108], ["V", "4e", 0.4652, 0.7457, 0.223], ["Se", "4e", 0.0343, 0.2324, 0.1072], ["Se", "4e", 0.3402, 0.0103, 0.659], ["O", "4e", 0.0297, 0.0952, 0.0731], ["O", "4e", 0.1643, 0.7264, 0.1207], ["O", "4e", 0.185, 0.0362, 0.7499], ["O", "4e", 0.2346, 0.2353, 0.572], ["O", "4e", 0.4418, 0.5953, 0.7142], ["O", "4e", 0.4689, 0.7307, 0.0174], ["O", "4e", 0.4992, 0.5926, 0.3094]], "relaxed_in": "r²SCAN+U (U = 1 eV on V)", "starting_structure": "a measured one from the Crystallography Open Database"}, "values": {"gap_slope_with_pressure_meV_per_GPa": -134, "gap_slope_with_log_volume_eV": 4.58, "least_direct_gap_slope_with_log_volume_eV": 4.57, "log_moment_slope_with_log_volume": 0.27, "hydrostatic_bulk_modulus_GPa": 34.2}, "ground_state": {"method": "r²SCAN+U", "program": "dft", "energy_above_hull_meV_per_atom": 0, "band_gap_eV": 1.91, "magnetic_order": "ferrimagnetic", "kind_of_order_is_decided_in_this_method": false}, "notes_on_the_results": {"notes": ["With 2% less and more volume (steps of 0.02 in ln V), and the shape and atoms relaxed, in the same magnetic order, the pressure changes by +0.74 and −0.63 GPa, which is a bulk modulus of 34.2 GPa. Each 1% of volume changes a by 0.24%, b by 0.21% and c by 0.66%, and the angles too.", "The r²SCAN+U gap changes by −95 meV when squeezed and by +88 meV when stretched, so dE/d ln V is 4.58 eV and dE/dP is −134.0 meV per GPa.", "The least direct gap changes by −95 meV when squeezed and by +87 meV when stretched, so its dE/d ln V is 4.57 eV and its dE/dP is −133.7 meV per GPa.", "The integral of the spin density's size, which is 0.12 μB per atom, changes by −0.58% when squeezed and by +0.51% when stretched, so d ln m/d ln V is 0.27. The net moment doesn't change.", "The remaining notes are on the crystal's structure and ground state.", "The magnetic order is undecided, since the lowest states are too close to rank with confidence.", "The gap depends on the order: in r²SCAN+U and on the same k-points, another state, with opposed spins and no net moment, has a gap that is 0.09 eV wider."]}, "run_times": {"this_property": ["r²SCAN+U relaxation in a fixed cell, 11 runs (44 atoms, 60 k-points, spin-polarised): from 3.1 min (3 steps) to 8.1 min (8 steps) on 16 vCPUs (AMD EPYC), summing to 65 min.", "r²SCAN+U single point with band energies, 3 runs (44 atoms, 60 k-points, bands at 38 k-points, spin-polarised): 1.9 to 2.1 min each on 16 vCPUs (AMD EPYC), summing to 6.0 min.", "Together these used 19 vCPU-hours."]}}